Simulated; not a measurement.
{"reaction": "AgCl(C2Me2) → AgCl + butyne", "what": "Loss of C2Me2 from (2-butyne)chlorosilver as a neutral molecule, in the gas", "ligands": {"C2Me2": "2-butyne"}, "about": "Each species is calculated as one uncharged molecule in vacuum, in its lowest form found, whatever its form in a real solid, liquid or vapour. Molecules are chosen to fill series, and some have never been made.", "series": ["Loss of C2Me2 from MCl(C2Me2) as a neutral molecule, in the gas", "Loss of L from AgClL as a neutral molecule, in the gas"], "method": {"program": "The DFT code, in Gaussian basis sets, with all electrons and scalar relativity (X2C).", "structures": "Shapes, conformers and spins were searched with the learned potential OrbMol-v2. The lowest few of each spin were then relaxed in PBE0-D3(BJ), which also gave the harmonic vibrations. That used x2c-TZVPPall on C and H, and the energies' basis on other atoms.", "energies": "Single points on those structures, each with a search for lower electronic states, in x2c-TZVPPall (quadruple zeta from K on) with added diffuse functions, and with no counterpoise correction. Open shells are unrestricted, and so is a singlet where that lowers it. Each species has the spin that is lowest in ωB97M-V, which is the main method. ωB97M(2) is a double hybrid. Its second-order term can fail badly for a partly filled d shell, above all in the first row.", "CCSD(T)": "On restricted Hartree–Fock orbitals, in x2c-TZVPPall, plus MP2's change on going to x2c-QZVPPall with added diffuse functions. Hf to Hg instead have cc-pwCVTZ-PP and cc-pwCVQZ-PP, with core potentials. The valence is correlated, with any shells just under it, and the rest is frozen. It isn't extrapolated to a complete basis.", "thermal_terms": "An ideal gas at 1 bar, of rigid rotors with PBE0-D3(BJ)'s unscaled harmonic vibrations. The entropy of modes under about 100 cm⁻¹ is damped by Grimme's formula. Only one conformer counts, so entropies and free energies of floppy molecules are rough. All the methods share these terms, and the spin–orbit shift.", "charges_and_bond_orders": "Intrinsic charges and spin populations come from the DFT code's own form of intrinsic atomic orbitals, and bond orders are Wiberg–Mayer indices in similar orbitals.", "spin_orbit_coupling": "Its shift is that of self-consistent two-component PBE0, in a triple-zeta basis with spin–orbit core potentials on heavy atoms. A light degenerate radical has its first-order lowering instead, and a free F, Cl or Br atom has its hydride's shift plus that lowering (an atom's from the DFT code's built-in PBE atom)."}, "check_against_measurements": "This reaction counts as unchecked, as the check had too few cases like it. On 25 measured binding enthalpies of neutral ligands (mostly CO on transition metals, and amines and ethers on group 13), ωB97M-V is off by a mean of 13 kJ/mol (12%), and misses the marks that were set beforehand.", "check_of_the_search": "Of 139 random reactions that were searched again, with 2.5 times the effort and other random starts, 0 of 263 species and 2 of 32 saddles came out over 4 kJ/mol lower. The largest fall in a barrier was 41 kJ/mol (13%). The reaction enthalpies moved by a mean of 0.1 kJ/mol (0.04%). That leaves out 1 whose repeat hadn't ended.", "products_less_reactants": {"enthalpy_at_298_K_kJ_per_mol": {"ωB97M-V": 107.4, "PBE0-D3(BJ)": 117.4, "r²SCAN-D4": 133.1, "ωB97M(2)": 119.9, "CCSD(T)": 120.0}, "agreement": "The 5 values agree on its sign. They span 26 kJ/mol, or 24% of ωB97M-V's.", "its_parts_kJ_per_mol": {"ωB97M-V electronic energy": 110.9, "spin–orbit shift": 0.6, "PBE0-D3(BJ) zero-point energy": -4.2, "heating to 298 K": 0.1}, "PBE0-D3(BJ)_entropy_at_298_K_J_per_mol_K": 137, "ωB97M-V_Gibbs_energy_at_1_bar_kJ_per_mol": {"298 K": 66, "500 K": 38, "700 K": 9}, "D3(BJ)_dispersion's_part_of_PBE0's_value_kJ_per_mol": 10.5}, "the_broken_bond_in_PBE0-D3(BJ)": {"ligand": "C2Me2", "binds": "by 2 of its 2 possible donor atoms", "distances_Å": {"Ag–C": [2.257, 2.257]}, "sum_of_those_bonds'_orders": 0.39, "ligand's_intrinsic_charge_e": 0.04, "ligand's_Bader_charge_e": 0.15, "electronic_energy_to_part_the_unrelaxed_fragments_kJ_per_mol": 133, "their_relaxation_afterwards_kJ_per_mol": {"the rest": 0, "the ligand": -12}}, "ceilings_on_the_rate": {"method": "A rough ceiling, as no path was searched: the equilibrium constant, times the rate at which the two products would rejoin if every collision of hard spheres 5 Å across did so, and at most kT/h. A barrier to rejoining, a change of spin or the need to line up makes the real rate lower, perhaps by powers of ten. It's the forward rate alone, in the high-pressure limit, so a small molecule at a reactor's pressure can be far slower, and a surface far faster. The rates aren't checked against measurements, and an error of 10 kJ/mol changes one 8-fold at 300 °C. The methods share their entropies, whose error can be tenfold too, and isn't in the spread.", "200 °C": {"log10_of_the_rate_per_s": {"ωB97M-V": 5.2, "PBE0-D3(BJ)": 4.1, "r²SCAN-D4": 2.4, "ωB97M(2)": 3.8, "CCSD(T)": 3.8}, "spread_across_methods_in_powers_of_ten": 2.8, "in_ωB97M-V": {"set_by": "the products' parting", "ΔH_kJ_per_mol": 105, "log10_of_the_prefactor_of_exp(−ΔH/RT)_per_s": 16.9}}, "300 °C": {"log10_of_the_rate_per_s": {"ωB97M-V": 7.3, "PBE0-D3(BJ)": 6.3, "r²SCAN-D4": 4.9, "ωB97M(2)": 6.1, "CCSD(T)": 6.1}, "spread_across_methods_in_powers_of_ten": 2.3, "in_ωB97M-V": {"set_by": "the products' parting", "ΔH_kJ_per_mol": 104, "log10_of_the_prefactor_of_exp(−ΔH/RT)_per_s": 16.8}}, "400 °C": {"log10_of_the_rate_per_s": {"ωB97M-V": 8.7, "PBE0-D3(BJ)": 7.9, "r²SCAN-D4": 6.7, "ωB97M(2)": 7.7, "CCSD(T)": 7.7}, "spread_across_methods_in_powers_of_ten": 2.0, "in_ωB97M-V": {"set_by": "the products' parting", "ΔH_kJ_per_mol": 103, "log10_of_the_prefactor_of_exp(−ΔH/RT)_per_s": 16.7}}}, "species": [{"species": "AgCl(C2Me2)", "name": "(2-butyne)chlorosilver", "formula": "C4H6AgCl", "spin": "singlet", "starts_relaxed": {"by the learned potential": 40, "by DFT, until clearly higher": 1}, "in_PBE0-D3(BJ)": {"bonds_to_the_centre": [{"ligand": "Cl", "count": 1, "distances_Å": {"Ag–Cl": 2.278}, "bond_order": 0.56, "relaxed_force_constant_N_per_m": 185, "ligand's_intrinsic_charge_e": -0.66}, {"ligand": "C2Me2", "count": 1, "binds": "by 2 of its 2 possible donor atoms", "distances_Å": {"Ag–C": [2.257, 2.257]}, "sum_of_those_bonds'_orders": 0.39, "ligand's_intrinsic_charge_e": 0.04}], "angles_degrees": {"C2Me2–Ag–Cl": [180]}, "centre's_charge_e": {"intrinsic": 0.62, "Bader": 0.47}, "dipole_moment_D": 8.2, "highest_filled_level_eV": -6.92, "orbital_gap_eV": 6.09, "zero_point_energy_kJ_per_mol": 227.5, "entropy_at_298_K_J_per_mol_K": 397, "strongest_harmonic_infrared_bands_[cm⁻¹,km/mol]": [[356, 24], [436, 17], [1053, 24], [1467, 46], [3057, 11]], "atoms_Å": "Ag 0.000 0.000 0.000; Cl -0.073 2.174 -0.678; C 1.532 -2.714 -0.658; C 0.505 -2.188 0.231; C -0.365 -1.959 1.059; C -1.375 -1.951 2.111; H 2.478 -2.190 -0.520; H 1.239 -2.611 -1.703; H 1.690 -3.774 -0.446; H -1.114 -1.246 2.900; H -2.352 -1.670 1.715; H -1.453 -2.948 2.549"}}, {"species": "AgCl", "name": "silver monochloride", "formula": "AgCl", "spin": "singlet", "spins_tried": ["singlet", "triplet"], "starts_relaxed": {"by the learned potential": 14, "by DFT, until clearly higher": 2}, "in_PBE0-D3(BJ)": {"bonds_to_the_centre": [{"ligand": "Cl", "count": 1, "distances_Å": {"Ag–Cl": 2.289}, "bond_order": 0.68, "relaxed_force_constant_N_per_m": 175, "ligand's_intrinsic_charge_e": -0.62}], "centre's_charge_e": {"intrinsic": 0.62, "Bader": 0.56}, "dipole_moment_D": 5.67, "highest_filled_level_eV": -7.58, "orbital_gap_eV": 4.43, "zero_point_energy_kJ_per_mol": 2.0, "entropy_at_298_K_J_per_mol_K": 246, "strongest_harmonic_infrared_bands_[cm⁻¹,km/mol]": [[333, 19]], "atoms_Å": "Ag 0.000 0.000 0.000; Cl 0.054 0.846 2.126"}}, {"species": "butyne", "name": "2-butyne", "formula": "C4H6", "smiles": "CC#CC", "spin": "singlet"}], "run_times": ["search over shapes, conformers and spins, with the learned potential OrbMol-v2, 3 runs (2 to 12 atoms): 14 to 51 s each on 4 vCPUs (AMD EPYC).", "PBE0-D3(BJ) relaxations and vibrations, in the DFT code, 3 runs (2 to 12 atoms): 13 to 186 s each on 4 vCPUs (AMD EPYC).", "single points in four functionals, with PBE0's charges and bond orders, in the DFT code, 3 runs (2 to 12 atoms): 22 to 159 s each on 4 vCPUs (AMD EPYC).", "PBE0 single points without and with spin–orbit coupling, in the DFT code, 3 runs (2 to 12 atoms): 4 to 15 s each on 4 vCPUs (AMD EPYC).", "CCSD(T) in a triple-zeta basis, and MP2 in a quadruple-zeta one, in the DFT code (12 atoms): 127 s on 16 vCPUs (Intel Xeon).", "CCSD(T) in a triple-zeta basis, and MP2 in a quadruple-zeta one, in the DFT code (2 atoms): 10 s on 4 vCPUs (AMD EPYC).", "CCSD(T) in a triple-zeta basis, and MP2 in a quadruple-zeta one, in the DFT code (10 atoms): 13 s on 8 vCPUs (AMD EPYC).", "PBE0-D3(BJ) single points of the two unrelaxed fragments, in the DFT code (2 atoms): 12 s on 4 vCPUs (AMD EPYC)."]}